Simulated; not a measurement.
{"formula": "BiVO4", "space_group": "I4_1/amd", "property": "point defect", "of": {"defect": "N on O's site"}, "method": {"name": "r²SCAN supercell at one k-point, searched from several starting structures in PBEsol, corrected for its size, and set against HSE06's band edges", "program": "VASP 6.6.1, with our DFT code for the band edges and the permittivity, and pydefect 0.10.1 for the correction", "known_error": "Twenty-four acceptors' levels were 0.26 eV from measured ones on average, and mostly too deep; formation energies were 0.5 eV off for Schottky and Frenkel pairs, nearly all in halides, and a like calculation of neutral oxygen vacancies was 0.8 eV off."}, "notes": ["Charges from +1 to −1 were calculated, in a supercell of 48 atoms whose images lie 9.7 Å apart. There, at one mean-value k-point, away from Γ, VASP relaxed eleven defect structures with PBEsol, and then, with r²SCAN, the best at each charge that the defect held. A relaxation stops, often at its first step in the second functional, once it is predicted to gain under 4 meV more in the first or 8 meV in the second, and that gain is counted. One that runs out of steps may have up to 50 meV left. The size correction (after Kumagai and Oba) uses a static permittivity of 49 to 52 by axis.", "N₂ and O₂ are taken as no richer than at 1000 K and 1 bar, and all else is at 0 K.", "Each charge's spin was chosen at a k-point that splits degenerate levels, and in PBEsol unless another came close there, so a higher one may be the true one. Only the nearest neighbours are listed, so longer bonds may be left out. In such a compound of Bi and V, HSE06's gap may be too wide as well as too narrow, and the levels' depths err with it. The edges' error also passes into the formation energies of charged states, and of those with a shallow or localised carrier.", "The remaining notes are on the crystal's structure and ground state.", "With spin–orbit coupling a gap in r²SCAN is usually too narrow, so it needn't be nearer the real one than the gap without."], "caution": "Some of these results are doubtful; see the notes after them.", "values": {"host_band_gap_eV": 3.74, "stable_charges": [1, 0, -1], "transition_levels": [{"charges": "+1/0", "above_valence_band_eV": 0.72, "below_conduction_band_eV": 3.02}, {"charges": "0/-1", "above_valence_band_eV": 1.18, "below_conduction_band_eV": 2.56}], "formation_energy_with_fermi_level_at_valence_band_top_eV": {"+1": 2.81, "0": 3.53, "-1": 4.71}, "formation_energy_with_fermi_level_in_mid_gap_eV": 2.84, "growth_for_these_energies": {"favours_the_defect": "most", "chemical_potentials_from_elements_at_0_K_eV": {"N": -1.03, "O": -2.37}, "in_equilibrium_with": ["elemental Bi", "N₂ gas at 1000 K and 1 bar", "solid V₅O₉"]}, "unpaired_electrons": {"+1": 2, "0": 1, "-1": 0}, "capture_of_a_carrier": {"charge_before": 0, "captures": "electron", "zero_phonon_line_eV": 2.56, "relaxation_energy_eV": 1.01, "mean_phonon_energy_meV": 64, "huang_rhys_factor": 15.9, "classical_barrier_to_nonradiative_capture_eV": 0.59, "emission_peak_if_radiative_eV": 1.55, "emission_width_at_300_K_eV": 0.65}}, "structure": {"origin_choice": 2, "cell": {"a": 7.303, "c": 6.441}, "sites": [["Bi", "4a", 0, 0.75, 0.125], ["V", "4b", 0, 0.25, 0.375], ["O", "16h", 0, 0.0689, 0.2059]], "relaxed_in": "r²SCAN", "starting_structure": "a measured one from the Crystallography Open Database"}, "ground_state": {"method": "r²SCAN", "program": "our DFT code", "energy_above_hull_meV_per_atom": 0, "magnetic_order": "none"}, "notes_on_the_results": {"notes": ["Aligned by the mean electrostatic potential, HSE06's valence-band top lies 0.46 eV below r²SCAN's, and its conduction-band bottom 0.42 eV above r²SCAN's, whose gap is 2.87 eV with the supercell's settings. These values leave out spin–orbit coupling, which narrows the ground state's gap by 0.20 eV. Unless it is said below, a deep level stays put while those edges move, so its depth changes by that edge's shift.", "At a charge of −1, it has 1 V at 1.72 Å, where O had 1 V at 1.71 Å. At a charge of 0, with one unpaired electron and 65% of the atoms' spin on one N, it has 1 V at 1.82 Å, where O had 1 V at 1.71 Å. At a charge of +1, with two unpaired electrons and 61% of the atoms' spin on one N, it has 1 V at 1.90 Å, where O had 1 V at 1.71 Å.", "At a charge of 0 the defect can capture an electron from the conduction-band bottom, which frees 2.56 eV. The atoms then move, by 3.3 amu^½ Å in mass-weighted distance, and give 1.01 eV to phonons, so the emission peaks at 1.55 eV. Of that relaxation, 0.36 eV is the correction for the cell's size, mostly for the ions' polarisation beyond it. The motion and its forces are only those within the cell. By the forces that set off that motion, the phonons' mean energy is 64 meV, and so the Huang–Rhys factor is 16. That makes the band 0.60 eV wide at half its height in the cold, and 0.65 eV at 300 K. The two states' parabolas cross 0.59 eV up, which is the classical barrier to capture without light. Any error in HSE06's gap passes into these energies. Stiff modes rule the phonons' mean energy, so the Huang–Rhys factor is a lower bound. The electron is taken from its band's edge, though by this method it first traps itself in this crystal, by 0.47 eV, which would lower the zero-phonon line by as much. In our tests in GaN, this method's emission peaks were 0.15 to 0.9 eV too low.", "Another form of this crystal is 1 meV per atom lower, so this one may be unstable to a distortion that this supercell can't hold.", "The remaining notes are on the crystal's structure and ground state.", "Without spin–orbit coupling, a wide gap in r²SCAN of an oxide of Bi is typically within about 10% of the measured edge of absorption."]}, "run_times": {"this_property": ["Our DFT code, r²SCAN single point (12 atoms, 4×4×4 k-mesh): 8 s on 4 vCPUs (AMD EPYC).", "Our DFT code, HSE06 single point with band energies (12 atoms, 4×4×4 k-mesh, bands at 3 k-points): 38 s on 16 vCPUs (AMD EPYC).", "Our DFT code, r²SCAN single point with band energies (12 atoms, 5×5×5 k-mesh, bands at 4 k-points): 7 s on 4 vCPUs (AMD EPYC).", "Our DFT code, r²SCAN DFPT Γ-point phonons, permittivity and Born charges with their ground state (12 atoms, 5×5×5 k-mesh, further k-points of its own for the field's response): 34 s on 16 vCPUs (AMD EPYC).", "pydefect, finite-size charge corrections, 12 runs: 2 to 3 s each on 4 vCPUs, summing to 29 s.", "Its runs, timed or not, include those on the perfect crystal, and any on an element, but not those behind its hull of competing phases."]}}